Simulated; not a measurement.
{"formula": "Ta2NbC3", "space_group": "Immm", "property": "Bader charges", "method": {"name": "r²SCAN, with Bader's analysis of the density", "program": "our DFT code", "known_error": "In our tests on over 100 crystals, our DFT code's and VASP's mean charges of an element differed by 0.01 e in the median, and by about 0.3 e at most, in perchlorates, where our DFT code's match a calculation with all the electrons."}, "notes": ["A Bader charge is not an oxidation state: in a salt it's usually smaller, and in an alloy it also counts how the atoms share the space.", "Our own script averages the atoms' charges, and gives any maximum of the density on a bond between two like atoms of a non-metal or metalloid to those atoms.", "Electrons between the atoms, as in an electride, count as an atom's unless the density has a maximum there.", "The values leave out spin–orbit coupling."], "structure": {"cell": {"a": 3.159, "b": 4.468, "c": 9.486}, "sites": [["Ta", "4i", 0, 0, 0.3349], ["Nb", "2a", 0, 0, 0], ["C", "2d", 0.5, 0, 0.5], ["C", "4j", 0.5, 0, 0.1697]], "relaxed_in": "r²SCAN", "starting_structure": "a calculated one from the Alexandria database"}, "values": {"mean_charges_e": {"Ta": 2.02, "Nb": 1.81, "C": -1.95}, "mean_basin_volumes_Å3": {"Ta": 10.7, "Nb": 10.8, "C": 11.6}}, "ground_state": {"method": "r²SCAN", "program": "our DFT code", "energy_above_hull_meV_per_atom": 13, "magnetic_order": "none"}, "run_times": {"this_property": ["Our DFT code, r²SCAN single point with Bader charges (6 atoms, 1,296 k-points): 15 s on 4 vCPUs (AMD EPYC)."]}}